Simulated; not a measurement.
{"formula": "Zr3NiRhIrAl3", "space_group": "P-6", "property": "orbital make-up of the electronic states", "method": {"name": "r²SCAN, with Löwdin's projections of the states", "program": "our DFT code", "known_error": "In our tests on 61 crystals, our DFT code and VASP agreed within 0.05 eV on a centre and 1 point on a share nine times in ten, but another choice of orbitals often changes a share by 10 to 60% of itself, and typically moves a centre by 0.1 eV, or by 0.3 for an early metal's d and 0.7 for a metal's p."}, "notes": ["Our DFT code projects the states on free atoms' orbitals, made orthogonal by Löwdin's method, and our own script averages over energy, so counts and shares are approximate.", "A shell's centre is the mean energy of the middle 80% of its filled states, over all its element's atoms, and its marks are the means around their 10% and 90% points. Its count includes its share of the bonds, so a formally empty shell has one too.", "Energies are from the Fermi level, and states are counted down to −12 eV, or −17 for Zr 4d and Al 3p. A shell may have gaps between its marks, so its centre is a mean and needn't be a level. Weight in a distant band can pull a mark far out, and the centre too.", "Densities of states are of both spins, and are converged to about 5%, except beside narrow peaks and in dips. Those at the Fermi level are averaged over about 0.1 eV, so beside a steep edge they take in its tail.", "The rest of the states lies in shells that aren't named, such as most elements' outer s, or in no orbital, as between the atoms. Most metals' empty p shells aren't projected on, so their neighbours' counts and shares take in part of that weight.", "These states are calculated without spin–orbit coupling, which would split Ir 5d."], "structure": {"cell": {"a": 7.099, "c": 3.458}, "sites": [["Zr", "3j", 0.4053, 0.0001, 0], ["Ni", "1a", 0, 0, 0], ["Rh", "1d", "1/3", "2/3", 0.5], ["Ir", "1f", "2/3", "1/3", 0.5], ["Al", "3k", -0.0001, 0.7544, 0.5]], "relaxed_in": "r²SCAN", "starting_structure": "a calculated one from the Open Quantum Materials Database"}, "values": {"filled_shells": {"Zr 4d": {"electrons_per_atom": 3.0, "centre_eV": -2.63, "lower_mark_eV": -5.2, "upper_mark_eV": -0.5}, "Ni 3d": {"electrons_per_atom": 8.9, "centre_eV": -2.29, "lower_mark_eV": -3.4, "upper_mark_eV": -1.2}, "Rh 4d": {"electrons_per_atom": 8.3, "centre_eV": -3.07, "lower_mark_eV": -4.3, "upper_mark_eV": -1.6}, "Ir 5d": {"electrons_per_atom": 8.0, "centre_eV": -3.33, "lower_mark_eV": -4.7, "upper_mark_eV": -1.7}, "Al 3p": {"electrons_per_atom": 2.3, "centre_eV": -3.04, "lower_mark_eV": -6.2, "upper_mark_eV": -0.5}}, "states_at_the_fermi_level_per_eV_per_atom": 0.45, "mean_states_per_eV_per_atom_in_ranges_from_the_fermi_level": {"−1.5 to 0 eV": 0.62, "−0.3 to 0 eV": 0.46, "0 to 0.3 eV": 0.47, "0 to 1.5 eV": 0.56}, "shares_at_the_fermi_level_percent": {"Zr 4d": 39, "Al 3p": 24, "Ir 5d": 10, "Rh 4d": 9, "Ni 3d": 8, "the rest": 10}, "states_at_the_fermi_level_per_eV_per_atom_of_its_element": {"Zr 4d": 0.52, "Ni 3d": 0.33, "Rh 4d": 0.38, "Ir 5d": 0.39, "Al 3p": 0.33}}, "ground_state": {"method": "r²SCAN", "program": "our DFT code", "energy_above_hull_meV_per_atom": 9, "magnetic_order": "none"}, "notes_on_the_results": {"notes": ["Within 1.5 eV of the Fermi level the density of states, per eV and atom and averaged over about 0.1 eV, is highest (1.00) at +1.45 eV. Within 1.5 eV of the Fermi level it is lowest (0.21) at +0.40 eV."]}, "run_times": {"this_property": ["Our DFT code, r²SCAN single point with density of states (9 atoms, 360 k-points, 2,299-point k-mesh for the density of states): 23 s on 16 vCPUs (AMD EPYC)."]}}